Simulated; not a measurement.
{"formula": "Bi6GaNb3O18", "space_group": "P1", "property": "refractive index and optical absorption", "method": {"name": "r²SCAN by independent particles, moved to HSE06's gap, without excitons, local fields, phonons or spin–orbit coupling", "program": "dft", "known_error": "In our tests on 54 crystals with direct gaps over 1.2 eV, it missed the refractive index measured below the gap by 3% on average, while Abbe numbers were about a quarter too high, and absorption near the edge was often only half the measured."}, "notes": ["If p, d or f levels of Bi form a band edge, spin–orbit coupling mixes them, which can brighten a weak or forbidden transition, though not one that parity forbids, and can shrink the spread between polarisations.", "The onsets share the error of HSE06's gap. In our tests on 25 oxides of early transition metals to which it gave 2 to 4 eV, HSE06 missed the measured gap, mostly an edge of absorption, by 0.4 eV on average, and was usually too wide."], "structure": {"cell": {"a": 5.432, "b": 5.49, "c": 13.039, "alpha": 90.24, "beta": 101.51, "gamma": 90.21}, "sites": [["Bi", "1a", 0, 0, 0], ["Bi", "1a", 0.0409, 0.5144, 0.1953], ["Bi", "1a", 0.2663, 0.5078, 0.6199], ["Bi", "1a", 0.4441, 0.4639, 0.9945], ["Bi", "1a", 0.5848, 0.9917, 0.2002], ["Bi", "1a", 0.7445, 0.0106, 0.6211], ["Ga", "1a", 0.333, 0.0629, 0.7776], ["Nb", "1a", 0.1657, 0.0575, 0.4316], ["Nb", "1a", 0.6684, 0.5599, 0.4326], ["Nb", "1a", 0.8399, 0.5674, 0.7833], ["O", "1a", 0.0281, 0.3027, 0.7362], ["O", "1a", 0.0339, 0.0564, 0.2916], ["O", "1a", 0.095, 0.797, 0.7381], ["O", "1a", 0.2494, 0.2729, 0.1019], ["O", "1a", 0.2681, 0.7708, 0.1034], ["O", "1a", 0.327, 0.1059, 0.6095], ["O", "1a", 0.3458, 0.0925, 0.9219], ["O", "1a", 0.3718, 0.3733, 0.4339], ["O", "1a", 0.4658, 0.8763, 0.4358], ["O", "1a", 0.5276, 0.3877, 0.7738], ["O", "1a", 0.64, 0.8843, 0.773], ["O", "1a", 0.6606, 0.5849, 0.2916], ["O", "1a", 0.674, 0.6036, 0.6046], ["O", "1a", 0.7517, 0.273, 0.1021], ["O", "1a", 0.7765, 0.7728, 0.1051], ["O", "1a", 0.9075, 0.3034, 0.4722], ["O", "1a", 0.969, 0.8019, 0.4761], ["O", "1a", 0.9667, 0.5604, 0.9239]], "relaxed_in": "r²SCAN", "starting_structure": "a guess, made by putting other elements into another crystal's structure, and relaxing or resizing it with learned potentials"}, "values": {"refractive_index_at_long_wavelengths": 2.32, "electronic_permittivity": 5.37, "refractive_index_at_589_nm": 2.4, "refractive_index_at_589_nm_by_polarisation": {"at 22° from c": 2.36, "at 21° from b": 2.4, "at 7° from a": 2.43}, "birefringence_at_long_wavelengths": 0.066, "birefringence_at_589_nm": 0.077, "abbe_number": 24, "onset_of_direct_absorption_at_1_per_μm_eV": 4.33, "onset_above_band_gap_eV": 0.71, "onset_of_direct_absorption_at_10_per_μm_eV": 4.79, "direct_absorption_at_589_nm_per_μm": 0, "efficiency_of_an_ideal_solar_cell_0.5_μm_thick_by_direct_absorption_percent": 0.0}, "ground_state": {"method": "r²SCAN", "program": "dft", "energy_above_hull_meV_per_atom": 5, "magnetic_order": "none"}, "notes_on_the_results": {"notes": ["Every transition is moved up by 0.90 eV, which makes the least direct gap 3.82 eV, as in HSE06. The band gap in HSE06 is 3.62 eV, and without phonons nothing is absorbed between the two.", "The transition across r²SCAN's least direct gap, at Γ, is weak: its Kane energy 2|p|²/m is 0.06 eV, as a mean over polarisations. The first transition at that point whose mean Kane energy is 1 eV or more lies 1.31 eV higher.", "Direct absorption that is under 1 per μm, but can still matter in a thick piece, begins at the least direct gap of 3.82 eV.", "Some polarisation reaches 1 per μm at 4.07 eV, and at 4.54 eV all of them do, a spread of 0.47 eV. The first polarisation lies along a and the last at 5° from b, 85° apart.", "Up to 11 eV, the mean ε₂, smoothed by 0.1 eV, has a peak of 8.8 at 6.5 eV.", "The remaining notes are on the crystal's structure and ground state.", "Without spin–orbit coupling, a wide gap in r²SCAN of an oxide of Bi is typically within about 10% of the measured edge of absorption."]}, "run_times": {"this_property": ["HSE06 single point with band energies (28 atoms, 30 k-points, bands at 8 k-points): 84 s on 16 vCPUs (AMD EPYC).", "r²SCAN single point with independent-particle optics (28 atoms, 50 k-points, 223 bands, k·p interpolation between the k-points): 63 s on 16 vCPUs (AMD EPYC).", "r²SCAN single point with independent-particle optics (28 atoms, 50 k-points, 1 k-point for the optics, 59 empty bands): 23 s on 16 vCPUs (AMD EPYC).", "Together these used 45 vCPU-minutes."]}}